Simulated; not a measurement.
{"formula": "Nb5Rh4Au", "space_group": "P4/mmm", "property": "orbital make-up of the electronic states", "method": {"name": "r²SCAN, with Löwdin's projections of the states", "program": "our DFT code", "known_error": "In our tests on 61 crystals, our DFT code and VASP agreed within 0.05 eV on a centre and 1 point on a share nine times in ten, but another choice of orbitals often changes a share by 10 to 60% of itself, and typically moves a centre by 0.1 eV, or by 0.3 for an early metal's d and 0.7 for a metal's p."}, "notes": ["Our DFT code projects the states on free atoms' orbitals, made orthogonal by Löwdin's method, and our own script averages over energy, so counts and shares are approximate.", "A shell's centre is the mean energy of the middle 80% of its filled states, over all its element's atoms, and its marks are the means around their 10% and 90% points. Its count includes its share of the bonds, so a formally empty shell has one too.", "Energies are from the Fermi level, and states are counted down to −12 eV, or −17 for Nb 4d. A shell may have gaps between its marks, so its centre is a mean and needn't be a level. Weight in a distant band can pull a mark far out, and the centre too.", "Densities of states are of both spins, and are converged to about 5%, except beside narrow peaks and in dips. Those at the Fermi level are averaged over about 0.1 eV, so beside a steep edge they take in its tail.", "The rest of the states lies in shells that aren't named, such as most elements' outer s, or in no orbital, as between the atoms. Most metals' empty p shells aren't projected on, so their neighbours' counts and shares take in part of that weight.", "These states are calculated without spin–orbit coupling, which would split Au 5d."], "values": {"filled_shells": {"Nb 4d": {"electrons_per_atom": 4.2, "centre_eV": -2.39, "lower_mark_eV": -4.9, "upper_mark_eV": -0.4}, "Rh 4d": {"electrons_per_atom": 8.2, "centre_eV": -3.01, "lower_mark_eV": -4.7, "upper_mark_eV": -1.1}, "Au 5d": {"electrons_per_atom": 9.5, "centre_eV": -5.34, "lower_mark_eV": -6.6, "upper_mark_eV": -3.3}}, "states_at_the_fermi_level_per_eV_per_atom": 0.82, "mean_states_per_eV_per_atom_in_ranges_from_the_fermi_level": {"−1.5 to 0 eV": 1.01, "−0.3 to 0 eV": 0.84, "0 to 0.3 eV": 0.8, "0 to 1.5 eV": 0.7}, "shares_at_the_fermi_level_percent": {"Nb 4d": 65, "Rh 4d": 21, "Au 5d": 2, "the rest": 13}, "states_at_the_fermi_level_per_eV_per_atom_of_its_element": {"Nb 4d": 1.06, "Rh 4d": 0.42, "Au 5d": 0.14}}, "structure": {"cell": {"a": 2.844, "c": 19.733}, "sites": [["Nb", "1a", 0, 0, 0], ["Nb", "2g", 0, 0, 0.1955], ["Nb", "2g", 0, 0, 0.3899], ["Rh", "2h", 0.5, 0.5, 0.0972], ["Rh", "2h", 0.5, 0.5, 0.2935], ["Au", "1d", 0.5, 0.5, 0.5]], "relaxed_in": "r²SCAN", "starting_structure": "a calculated one from the Alexandria database"}, "ground_state": {"method": "r²SCAN", "program": "our DFT code", "energy_above_hull_meV_per_atom": 7, "magnetic_order": "none"}, "notes_on_the_results": {"notes": ["Within 1.5 eV of the Fermi level the density of states, per eV and atom and averaged over about 0.1 eV, is highest (1.29) at −0.85 eV. Within 1.5 eV of the Fermi level it is lowest (0.60) at +0.50 eV."]}, "run_times": {"this_property": ["Our DFT code, r²SCAN single point with density of states (10 atoms, 432 k-points, 2,116-point k-mesh for the density of states): 23 s on 16 vCPUs (AMD EPYC)."]}}